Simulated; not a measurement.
{"formula": "BaNb2O6", "space_group": "C222_1", "property": "large polarons", "method": {"name": "r²SCAN, by Fröhlich's model and Feynman's solution of it, from the band masses, the Born charges and the vibrations at Γ", "program": "dft", "known_error": "In our tests on six simple semiconductors and halides, the electrons' coupling lay within 20% of the value that follows from measurements in five (listed by Devreese, arXiv:cond-mat/0004497) and was half of it in CuCl (whose measured phonon we took from memory), and holes, edges of d or f bands and compounds of Pb, Bi or Po weren't tested."}, "notes": ["Masses are in electron masses, at the polar phonons' energy from each band edge, and α is the Fröhlich coupling. The model leaves out short-range forces, which can trap a carrier whatever its α.", "Here k is in the reciprocal vectors of the cell that is given.", "The remaining notes are on the crystal's structure and ground state.", "A real form can lie above another if it is made at high pressure or temperature. DFT can also misrank two forms, as r²SCAN puts rutile above anatase, and hcp Co above bcc.", "In a wide-gap oxide of Ti, V, Nb, Ta, Mo or W, the gap in r²SCAN is typically 0 to 15% below the measured edge of absorption, by our tests."], "structure": {"cell": {"a": 7.821, "b": 12.278, "c": 10.34}, "sites": [["Ba", "4b", 0, 0.0735, 0.25], ["Ba", "4b", 0, 0.6304, 0.25], ["Nb", "8c", 0.2285, 0.3617, 0.0722], ["Nb", "8c", 0.2319, 0.1432, 0.9228], ["O", "4a", 0.1979, 0, 0], ["O", "4a", 0.8091, 0, 0], ["O", "8c", -0.0002, 0.3799, 0.4648], ["O", "8c", -0.0021, 0.1589, 0.6145], ["O", "8c", 0.2197, 0.2009, 0.3914], ["O", "8c", 0.2148, 0.4189, 0.25], ["O", "8c", 0.2192, 0.2035, 0.1078]], "relaxed_in": "r²SCAN", "starting_structure": "a measured one from the Crystallography Open Database"}, "values": {"electron_frohlich_coupling": null, "electron_polaron_binding_meV": null, "electron_polaron_mass_m_e": null, "hole_frohlich_coupling": 6.31, "hole_polaron_binding_meV": null, "hole_polaron_mass_m_e": null, "mean_longitudinal_polar_phonon_meV": 70}, "ground_state": {"method": "r²SCAN", "program": "dft", "energy_above_hull_meV_per_atom": 7, "magnetic_order": "none"}, "notes_on_the_results": {"notes": ["ε∞ is 4.89 and ε₀ is 47.7, and 1/ε∞ − 1/ε₀, as a mean over directions, is 0.182. The longitudinal polar modes that screen most lie between 31 and 105 meV. One mean stands for them only roughly.", "Electrons, at the zone-boundary point k = (0, 0, 0.5): the conductivity mass is 1.6, and α uses ⟨√m⟩² = 2.0, over 2 bands. Summed over the polar modes, α is 3.84, and with a mean phonon of 70 meV the length √(ħ/2mω) is 5.2 Å. The polaron is bound by 282 meV, and its mass is 6.0. With the band's anisotropy, the coupling adds to the polaron's mass, to first order, as α = 5.66 would in a round band. The bands' mixing, which is left out, would make the polaron heavier. By direction and band, the masses run from about 0.60 to 12 or more, so one mass stands for them only roughly. The polaron's mass is unsure, since at so strong a coupling it rises steeply with any error in α, and the carrier may trap itself. Many carriers would lie further from the edge than the band was followed, so the conductivity mass and the polaron's mass are rough. None of these numbers for the electrons counts as a value, since in r²SCAN another valley at a point near k = (0, 1, 0.49), or a flat stretch of the band, lies within 0.05 eV of their edge, and the model leaves that out.", "Holes, at a point near k = (0.13, 0, 0): the conductivity mass is 6.1, and α uses ⟨√m⟩² = 5.7. Summed over the polar modes, α is 6.31, and with a mean phonon of 71 meV the length √(ħ/2mω) is 3.1 Å. The polaron is bound by 503 meV, and its mass is 63. With the band's anisotropy, the coupling adds to the polaron's mass, to first order, as α = 7.11 would in a round band. By direction and band, the masses run from about 2.7 to 11 or more, so one mass stands for them only roughly. The polaron's binding and mass count as no value, since so strongly coupled a carrier may well trap itself and hop, which a large polaron's model doesn't describe. Many carriers would lie further from the edge than the band was followed, so the conductivity mass and the polaron's mass are rough.", "Each band within 0.12 eV of an edge is calculated out to 0.4 Å⁻¹ from it, and interpolated smoothly between the calculated directions. The conductivity mass is from the carriers' mean squared speed in those bands, by Boltzmann's weights. Their kT is set to two fifths of the phonons' energy, so that a parabolic band's current would be carried at that energy.", "For the coupling and the range of masses, a band is taken as a parabola in each direction, which understates α and the polaron's mass where it flattens further out. Where it doesn't reach the phonons' energy, the parabola is fitted where it comes nearest to that, and is rough. In the coupling, a split-off band counts by its Boltzmann factor at 300 K, or is left out if it's over 0.04 eV away and flat in some direction. A polaron's mass is the conductivity mass times the factor that Feynman's whole solution gives for the ellipsoid that best fits its band.", "The remaining notes are on the crystal's structure and ground state.", "The crystal lies 7 meV per atom above another structure of this formula, a measured one (COD 1534920) in space group P2_1/c."]}, "run_times": {"this_property": ["r²SCAN DFPT Γ-point phonons, permittivity and Born charges with their ground state (36 atoms, 24 k-points, 192-point k-mesh for the field's response in a reduced basis): 39 min on 16 vCPUs (AMD EPYC).", "r²SCAN single point with band energies, 6 runs (36 atoms, 24 k-points): from 22 s (bands at 8 k-points) to 2.0 min (bands at 99 k-points) on 16 vCPUs, summing to 6.0 min.", "r²SCAN single point with band energies, 12 runs (36 atoms, 24 k-points): from 29 s (bands at 1 k-point) to 7.0 min (bands at 17 k-points) on 4 vCPUs, summing to 30 min.", "Together these used 14 vCPU-hours."]}}